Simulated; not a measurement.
{"formula": "CaHgAl2Br8", "space_group": "R-3", "property": "Bader charges", "method": {"name": "r²SCAN+rVV10, with Bader's analysis of the density", "program": "our DFT code", "known_error": "In our tests on over 100 crystals, our DFT code's and VASP's mean charges of an element differed by 0.01 e in the median, and by about 0.3 e at most, in perchlorates, where our DFT code's match a calculation with all the electrons."}, "notes": ["A Bader charge is not an oxidation state: in a salt it's usually smaller, and in an alloy it also counts how the atoms share the space.", "Our own script averages the atoms' charges, and gives any maximum of the density on a bond between two like atoms of a non-metal or metalloid to those atoms.", "The values leave out spin–orbit coupling.", "The remaining notes are on the crystal's structure and ground state.", "The gap of a halide in r²SCAN+rVV10 is typically 25 to 35% too narrow, by our tests."], "caution": "The crystal's structure or ground state is in some doubt; see the notes after the results.", "values": {"mean_charges_e": {"Ca": 1.58, "Hg": 0.0, "Al": 2.36, "Br": -0.79}, "mean_basin_volumes_Å3": {"Ca": 14.1, "Hg": 41.6, "Al": 5.4, "Br": 39.2}}, "structure": {"cell": {"a": 6.752, "c": 28.849}, "sites": [["Ca", "3a", 0, 0, 0], ["Hg", "3b", 0, 0, 0.5], ["Al", "6c", 0, 0, 0.2456], ["Br", "6c", 0, 0, 0.1679], ["Br", "18f", 0.0166, 0.3312, 0.2752]], "relaxed_in": "r²SCAN+rVV10", "starting_structure": "a calculated one from the Alexandria database"}, "ground_state": {"method": "r²SCAN+rVV10", "program": "our DFT code", "energy_above_hull_meV_per_atom": 45, "magnetic_order": "none"}, "notes_on_the_results": {"notes": ["The remaining notes are on the crystal's structure and ground state.", "The crystal's relaxation moved far from the starting structure."]}, "run_times": {"this_property": ["Our DFT code, r²SCAN+rVV10 single point with Bader charges (12 atoms, 108 k-points): 45 s on 4 vCPUs (Intel Xeon)."]}}